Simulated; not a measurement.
{"formula": "La3Ga4AmO12", "space_group": "Pm", "property": "magnetic ground state among collinear orders", "method": {"name": "r²SCAN", "program": "dft", "known_error": "On compounds of Ce, Yb and the actinides in our tests, it told rightly whether a magnet has a net moment or is an antiferromagnet in 29 of 41, and gave moments to 30 of 43 that have no magnetic order."}, "notes": ["The moments are spins alone, and a site's is that within a sphere whose radius is about 0.4 of its atom's shortest bond.", "The values with spin–orbit coupling rest on a further run, with no atom moved and the spins started along c. All the others leave it out.", "Nearly all the compounds of Am from which the hull is built are copies of like elements' compounds, so a missing competing phase is likelier than usual.", "A partly filled 5f shell has several states in r²SCAN, and a calculation can end in one that is up to 0.1 eV per atom above the lowest, with another gap and another ranking of the magnetic orders. In our tests against measurement, r²SCAN bound trivalent americium too weakly, by about 0.8 eV for each Am atom, and tetravalent by 0.4. So it can make americium divalent where it really isn't.", "The moments on americium are the spins alone, without the orbital moment. In trivalent americium, the usual kind, the orbital moment cancels the spin, so americium may really have no moment.", "r²SCAN puts the filled 5f levels of americium too high and the empty ones too low, so the real gap may be much wider than r²SCAN's, as it was by 1.5 to 2 eV in our tests of three dioxides.", "With spin–orbit coupling a gap in r²SCAN is usually too narrow, so it needn't be nearer the real one than the gap without."], "caution": "Some of these results are doubtful; see the notes after them.", "structure": {"cell": {"a": 5.498, "b": 7.79, "c": 5.488, "beta": 90.41}, "sites": [["La", "1a", 0, 0, 0], ["La", "1a", 0.4976, 0, 0.4887], ["La", "1b", 0.553, 0.5, 0.4991], ["Ga", "2c", 0.0258, 0.2515, 0.4942], ["Ga", "2c", 0.528, 0.2514, 0.9946], ["Am", "1b", 0.06, 0.5, 0.9896], ["O", "1a", 0.0372, 0, 0.5599], ["O", "1a", 0.5363, 0, 0.9276], ["O", "1b", 0.013, 0.5, 0.4176], ["O", "1b", 0.5136, 0.5, 0.0598], ["O", "2c", 0.2416, 0.2187, 0.2102], ["O", "2c", 0.3094, 0.2868, 0.7123], ["O", "2c", 0.741, 0.2129, 0.2796], ["O", "2c", 0.8153, 0.2889, 0.7819]], "relaxed_in": "r²SCAN", "starting_structure": "a guess, made by putting other elements into another crystal's structure, with its cell estimated from like compounds, by learned potentials and a fit to DFT's volumes"}, "values": {"magnetic_order": "ferromagnetic", "kind_of_order_is_decided_in_this_method": false, "net_moment_μB_per_formula_unit": 6.0, "magnetisation_T": 0.3, "site_moments_μB": {"Am": 5.47}, "with_spin_orbit": {"sizes_of_spin_moments_μB": {"Am": 5.29}, "net_spin_moment_μB_per_formula_unit": 5.83}, "without_it_on_the_same_k_points": {"sizes_of_spin_moments_μB": {"Am": 5.47}, "net_spin_moment_μB_per_formula_unit": 6.0}, "list_of_orders": [{"order": "parallel spins", "energy_meV_per_magnetic_atom": 0}, {"order": "spins opposed in none of the other Am–Am pairs at 5.49 Å, none of the bridged Am–Am pairs at 5.50 Å and all of the Am–Am pairs at 7.79 Å", "energy_meV_per_magnetic_atom": 0.0}, {"order": "spins opposed in none of the other Am–Am pairs at 5.49 Å, all of the bridged Am–Am pairs at 5.50 Å and all of the Am–Am pairs at 7.79 Å", "energy_meV_per_magnetic_atom": 1.6}]}, "ground_state": {"method": "r²SCAN", "program": "dft", "energy_above_hull_meV_per_atom": 13}, "notes_on_the_results": {"notes": ["By their coarse meshes of k-points, the list's energies can be several meV off.", "The magnetic order is undecided, since the lowest states are too close to rank with confidence. One of them has opposed spins and no net moment, and the values are for another. The pairs that O bridges at over 140° are Am–O–Am at 5.50 Å (164°).", "This is the lowest state found from nine collinear starts. The list's distances and energies, per Am, are from rougher runs with fewer k-points, on the structure relaxed from parallel spins. With the full k-points, and relaxed only where that promised a gain, the best other state lies within 0.1 meV per Am of it. In the rougher runs, an opposed order at +3.8 meV per Am has a gap in r²SCAN that is 0.15 eV wider than parallel spins'. The list leaves out further states, from +1.8 up."]}}